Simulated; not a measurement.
{"formula": "Sr2IrInC", "space_group": "P4/mmm", "property": "Bader charges", "method": {"name": "r²SCAN, with Bader's analysis of the density", "program": "our DFT code", "known_error": "In our tests on over 100 crystals, our DFT code's and VASP's mean charges of an element differed by 0.01 e in the median, and by about 0.3 e at most, in perchlorates, where our DFT code's match a calculation with all the electrons."}, "notes": ["A Bader charge is not an oxidation state: in a salt it's usually smaller, and in an alloy it also counts how the atoms share the space.", "Our own script averages the atoms' charges, and gives any maximum of the density on a bond between two like atoms of a non-metal or metalloid to those atoms.", "Electrons between the atoms, as in an electride, count as an atom's unless the density has a maximum there.", "The values leave out spin–orbit coupling."], "values": {"mean_charges_e": {"Sr": 1.35, "Ir": -0.72, "In": -0.81, "C": -1.17}, "mean_basin_volumes_Å3": {"Sr": 19.1, "Ir": 30.5, "In": 37.1, "C": 14.0}}, "structure": {"cell": {"a": 5.554, "c": 3.879}, "sites": [["Sr", "2e", 0, 0.5, 0.5], ["Ir", "1a", 0, 0, 0], ["In", "1c", 0.5, 0.5, 0], ["C", "1b", 0, 0, 0.5]], "relaxed_in": "r²SCAN", "starting_structure": "a calculated one from the Alexandria database"}, "ground_state": {"method": "r²SCAN", "program": "our DFT code", "energy_above_hull_meV_per_atom": 92, "magnetic_order": "none"}, "run_times": {"this_property": ["Our DFT code, r²SCAN single point with Bader charges (5 atoms, 784 k-points): 16 s on 4 vCPUs (AMD EPYC)."]}}